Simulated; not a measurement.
{"formula": "Ca2Ni3RuSi4", "space_group": "P-4m2", "property": "plasma frequency and Fermi velocity", "method": {"name": "r²SCAN", "program": "The DFT code and BoltzTraP2 26.3.1", "known_error": "In our tests on 28 metals, its plasma frequencies missed the measured ones by 13% in the median and were mostly too high, most of all in the magnets Fe and FeSn, at 1.7 and 2.6 times the measured."}, "notes": ["BoltzTraP2 interpolated the bands from 140 irreducible k-points. The sums over the Fermi surface are at 300 K, without spin–orbit coupling. The plasma frequency is Drude's, unscreened. All electrons are taken to have one mean free path λ, which isn't calculated. Correlations that make electrons heavier are left out."], "values": {"plasma_frequency_eV": 4.23, "rms_fermi_velocity_1e5_m_per_s": 4.96, "resistivity_times_mean_free_path_1e-16_ohm_m2": 14.7, "lowest_plasma_frequency_eV": 3.43, "highest_plasma_frequency_eV": 4.57, "resistivity_times_mean_free_path_along_best_axis_1e-16_ohm_m2": 12.4, "resistivity_times_mean_free_path_along_worst_axis_1e-16_ohm_m2": 24.1}, "structure": {"cell": {"a": 3.951, "c": 9.795}, "sites": [["Ca", "2g", 0, 0.5, 0.2565], ["Ni", "1a", 0, 0, 0], ["Ni", "2g", 0, 0.5, 0.6256], ["Ru", "1b", 0.5, 0.5, 0], ["Si", "1c", 0.5, 0.5, 0.5], ["Si", "1d", 0, 0, 0.5], ["Si", "2g", 0, 0.5, 0.8701]], "relaxed_in": "r²SCAN", "starting_structure": "a calculated one from the Alexandria database"}, "ground_state": {"method": "r²SCAN", "program": "dft", "energy_above_hull_meV_per_atom": 11, "magnetic_order": "none"}, "notes_on_the_results": {"notes": ["The plasma frequency is 4.57 eV in the ab plane and 3.43 along c, with a root mean square of 4.23. On their own k-mesh, these sums have 0.43 states per eV and atom at the Fermi level.", "The resistivity times λ is 12.4 × 10⁻¹⁶ Ω m² in the ab plane and 24.1 along c, with a harmonic mean of 14.7."]}, "run_times": {"this_property": ["r²SCAN single point with band energies (10 atoms, 294 k-points, bands at 60 k-points): 21 s on 4 vCPUs (AMD EPYC).", "r²SCAN single point with band energies, 2 runs (10 atoms, 294 k-points): 13 s (bands at 140 k-points) and 21 s (bands at 320 k-points) on 16 vCPUs (AMD EPYC).", "BoltzTraP2, band interpolation and Boltzmann transport, 2 runs (10 atoms, 7 bands): 6 s (60 irreducible k-points) and 7 s (140 irreducible k-points) on 4 vCPUs (AMD EPYC).", "Together these used 11 vCPU-minutes."]}}